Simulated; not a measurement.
{"series": "Na on Sc's site in different crystals", "what_changes": "the host, in order of its band gap", "about": "These values are gathered from the members' own records, and the series may have further members that aren't given here. A pair of members is compared in the methods that have both. The methods disagree on it if two put it in opposite orders, each by more than any stated margin, and it's otherwise too close to tell if one is within that margin. Signs are counted likewise. A percentage is null where the mean size is within the margin. Agreement between methods doesn't show that they're right.", "quantities": [{"quantity": "the donor level, at which it stops being positive, in eV below the conduction-band bottom", "methods_and_checks": ["Each member is one guest atom in a supercell at one k-point, corrected for the cell's size, and usually by a larger cell in r²SCAN, which in narrow gaps has four. With VASP its structures were searched for in PBEsol and relaxed in r²SCAN, with rVV10 where that is named. The hybrids HSE06 and DD-RSH-CAM, in our DFT code, start mainly from those and from each other's, and r²SCAN's levels are set against HSE06's band edges, so the three aren't independent. Spin–orbit coupling is left out. Where an element has several sites, members may be on different ones. A value that isn't settled is left out, and the members' own records have further doubts. On 104 measured levels r²SCAN was 14% of the gap off on average, which passed our mark. It missed on 3d metals on a site and in Ge. On 105 measured levels HSE06 was 13% of the gap off on average, which passed our mark. It missed on 3d metals on a site, on interstitials and in Ge. On 98 measured levels DD-RSH-CAM was 16% of the gap off on average, which passed our mark. It missed on 3d metals on a site, on interstitials, in Ge, on single acceptors, on interstitial hydrogen and on 3d metals. The tests of the method as it's run here weren't blind: the calculation, and our rules for which values count, were refined after results on those cases had been seen, though nothing was fitted to them. In earlier blind tests against measurement, all three passed our mark on hydrogen and missed it on single donors, and r²SCAN passed it on 3d metals and missed it on single acceptors. A level in the gap is never negative, so the tally of signs says nothing here."], "members": [{"member": "Sc2O3 (Ia-3)", "note": "It is (+2/0) in r²SCAN and DD-RSH-CAM.", "r²SCAN": 5.18, "HSE06": 5.1, "DD-RSH-CAM": 5.65}, {"member": "ScAl7N8 (Cm)", "note": "It isn't settled in r²SCAN. In HSE06 and DD-RSH-CAM a state came from a start with a further trapped hole, which r²SCAN wasn't given.", "HSE06": 4.22, "DD-RSH-CAM": 4.26}], "agreement": {"margin": 0.05, "all methods": {"on_each_member's_sign": {"agree": 2, "disagree": 0}, "on_each_pair's_order": {"agree": 1, "disagree": 0}}, "DD-RSH-CAM against HSE06": {"on_each_member's_sign": {"agree": 2, "disagree": 0}, "on_each_pair's_order": {"agree": 1, "disagree": 0}, "mean_difference": 0.295, "mean_absolute_difference_as_percent_of_the_mean_size": 6.3, "mean_absolute_difference_in_changes_between_members_as_percent_of_their_mean_size": 58.0}}}, {"quantity": "the acceptor level, at which it turns negative, in eV above the valence-band top", "methods_and_checks": ["Each member is one guest atom in a supercell at one k-point, corrected for the cell's size, and usually by a larger cell in r²SCAN, which in narrow gaps has four. With VASP its structures were searched for in PBEsol and relaxed in r²SCAN, with rVV10 where that is named. The hybrids HSE06 and DD-RSH-CAM, in our DFT code, start mainly from those and from each other's, and r²SCAN's levels are set against HSE06's band edges, so the three aren't independent. Spin–orbit coupling is left out. Where an element has several sites, members may be on different ones. A value that isn't settled is left out, and the members' own records have further doubts. On 104 measured levels r²SCAN was 14% of the gap off on average, which passed our mark. It missed on 3d metals on a site and in Ge. On 105 measured levels HSE06 was 13% of the gap off on average, which passed our mark. It missed on 3d metals on a site, on interstitials and in Ge. On 98 measured levels DD-RSH-CAM was 16% of the gap off on average, which passed our mark. It missed on 3d metals on a site, on interstitials, in Ge, on single acceptors, on interstitial hydrogen and on 3d metals. The tests of the method as it's run here weren't blind: the calculation, and our rules for which values count, were refined after results on those cases had been seen, though nothing was fitted to them. In earlier blind tests against measurement, all three passed our mark on hydrogen and missed it on single donors, and r²SCAN passed it on 3d metals and missed it on single acceptors. A level in the gap is never negative, so the tally of signs says nothing here."], "members": [{"member": "Sc2O3 (Ia-3)", "note": "It is (0/−2) in HSE06. It isn't settled in r²SCAN.", "HSE06": 1.2, "DD-RSH-CAM": 2.05}, {"member": "ScAl7N8 (Cm)", "note": "It isn't settled in r²SCAN. In HSE06 and DD-RSH-CAM a state came from a start with a further trapped hole, which r²SCAN wasn't given.", "HSE06": 1.62, "DD-RSH-CAM": 2.25}], "agreement": {"margin": 0.05, "DD-RSH-CAM against HSE06": {"on_each_member's_sign": {"agree": 2, "disagree": 0}, "on_each_pair's_order": {"agree": 1, "disagree": 0}, "mean_difference": 0.74, "mean_absolute_difference_as_percent_of_the_mean_size": 52.5, "mean_absolute_difference_in_changes_between_members_as_percent_of_their_mean_size": 52.4}}}, {"quantity": "formation energy from the elements at 0 K, with the Fermi level in mid-gap, in eV", "methods_and_checks": ["The guest comes from its element at 0 K, and any atom that it replaces returns to its own, so no compound limits their chemical potentials. The Fermi level is in the middle of HSE06's gap, and each method has its own lowest charge there. The elements have r²SCAN's structures and magnetic orders in each method, but for weak moments and moves worth under 0.05 eV, and any change that r²SCAN found in a larger supercell is added in each. Unless it's noted otherwise, the r²SCAN and rev-vdW-DF2 values are VASP's, shifted by our DFT code's difference from it on single points in r²SCAN. The HSE06 value comes from the same code and supercells as its levels, with no dispersion forces. The rev-vdW-DF2 value comes from single points in VASP on r²SCAN's structures and spins, at each charge within 0.5 eV of the lowest in r²SCAN. HSE06's and rev-vdW-DF2's formation energies haven't been checked against measurements."], "members": [{"member": "Sc2O3 (Ia-3)", "note": "HSE06's value rests on elemental Sc, and a hybrid is poorly suited to a metal with partly filled d bands.", "r²SCAN": 6.06, "HSE06": 6.41, "rev-vdW-DF2": 5.64}, {"member": "ScAl7N8 (Cm)", "note": "In HSE06 and DD-RSH-CAM a state came from a start with a further trapped hole, which r²SCAN wasn't given.", "r²SCAN": 6.03, "rev-vdW-DF2": 5.8}], "agreement": {"margin": 0.1, "all methods": {"on_each_member's_sign": {"agree": 2, "disagree": 0}, "on_each_pair's_order": {"agree": 0, "disagree": 0, "too_close_to_tell": 1}}, "rev-vdW-DF2 against r²SCAN": {"on_each_member's_sign": {"agree": 2, "disagree": 0}, "on_each_pair's_order": {"agree": 0, "disagree": 0, "too_close_to_tell": 1}, "mean_difference": -0.325, "mean_absolute_difference_as_percent_of_the_mean_size": 5.4, "mean_absolute_difference_in_changes_between_members_as_percent_of_their_mean_size": null}}}]}